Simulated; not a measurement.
{"material": "amorphous La₂O₃", "defect": "holes trapped by the film itself, singly and as a closed-shell pair", "method": "These results are calculated by density functional theory, in the hybrid HSE06 unless a key names another functional. The film is modelled by 6 periodic cells, with no surface, which were chosen from 9 for a low energy and a wide gap. First the learned potential PET-MAD-S 1.6 quenched them from the melt at about 400 K/ps, with springs to keep hot anions from pairing. r²SCAN then aged each by keeping whichever of over 100 local disturbances lowered it, and r²SCAN+rVV10 relaxed it to zero stress. Plain r²SCAN then relaxed its atoms once more. Each site is one cell, with the deepest trap that was found in it at each charge. A pair can lie elsewhere than a single carrier, or switch several bonds, so U needn't be one trap's. Our plane-wave PAW DFT code relaxed each charge at fixed volume and spin, first in r²SCAN (500 eV) from distorted starts and from the neighbouring charges' structures, and then in HSE06 (450 eV) from the best of those, at Γ. Spin–orbit coupling and zero-point motion are left out. Charged cells have Kumagai and Oba's correction, and vertical levels that of Gake et al., both in our own code, with the film's dielectric constants from perturbation theory in r²SCAN, at Γ in one to three of its cells.", "known_error": "In our tests, mostly on vacancies, H and main-group guests in oxides and nitrides, a site's thermodynamic level in HSE06 moved by 0.05 eV in VASP at the same structures (root mean square), by 0.2 in a cell four times as large, and by 0.2 with 60% more starts, which moved a mean of six sites by 0.1. Most hardly moved, and a few by 1 eV or more. Those starts moved HSE06's vertical levels by 0.4 eV, and formation energies in both HSE06 and r²SCAN by 0.2, apart from two sites in Si₃N₄. Where we compared them, HSE06's gaps of such cells lay from about 1.5 eV under measured ones (SiO₂ and AlN) to about 1 over (Nb₂O₅), so whether a level near an edge is in a real film's gap isn't settled.", "check_against_measurements": "In HSE06, eleven vertical levels in amorphous oxides were 0.9 eV from measured absorption, photoemission and detrapping energies (root mean square), which misses our bar of 0.6, though an absorption also has the attraction that these leave out. The error in a change was 1.2 eV, against 2.1 for predicting none. HSE06's thermodynamic levels in two silicate glasses failed against redox potentials in melts: under 80% of pairs were in order, and changes were worse than predicting none. A melt compensates each charge and these cells don't, and the errors follow the defect's charge, by about 1 eV for each unit.", "definitions": "A level is the Fermi level at which two relaxed charges are equal in energy, whatever barrier lies between them. A vertical level keeps the atoms of its first charge, and has no attraction between electron and hole. Each method's edges are its own highest filled and lowest empty levels of the same cell with nothing added. They can be tail states, and they and the film's own traps can lie on the miscoordinated atoms that a fast quench leaves. U is the level at which a charge gains an electron less that at which it loses one. A carrier counts as spread if under about half of it lies in a sphere of 15 atoms' volume. So small a cell can't hold a shallow, hydrogen-like state. A state with no unpaired electron is spin-restricted. Each method has its own state of each charge, which is the lowest that it found, except that one with a spread carrier has to be 0.7 eV lower to count. Charges that weren't tried can be lower, as the film itself can trap further carriers. A bond is any contact within 0.45 Å of the covalent radii's sum that no third atom bridges at over 80°. An atom's spin or share is that in its Voronoi cell.", "charges_tried": ["+2", "+1", "0"], "site": "6 of 6", "the_host_cells_atoms_by_number_of_bonds_in_r2scan": {"La": {"5": 3, "6": 23, "7": 14, "8": 2}, "O": {"3": 3, "4": 44, "5": 16}}, "structure_before_relaxing_made_from_the_r2scan_host": {"lattice_angstrom": [[11.763, 0.133, 0.508], [0.148, 12.619, -0.641], [0.507, -0.644, 12.442]], "positions_angstrom": {"La1": [4.9, 6.65, 0.11], "La2": [3.25, 6.05, 3.95], "La3": [11.26, 0.66, 9.32], "La4": [10.27, 8.8, 2.62], "La5": [2.39, 3.33, 6.77], "La6": [8.41, 4.09, 10.87], "La7": [2.24, -0.14, 11.68], "La8": [8.56, 5.63, 2.0], "La9": [11.44, 1.19, 5.77], "La10": [11.15, 10.33, 11.17], "La11": [7.39, 9.09, 0.15], "La12": [10.57, 4.49, 8.13], "La13": [5.77, 4.69, 7.75], "La14": [5.37, 11.52, 13.13], "La15": [9.02, 0.75, 11.76], "La16": [5.88, 3.0, 1.33], "La17": [10.83, 2.67, 1.48], "La18": [8.22, 11.24, 5.18], "La19": [4.63, 0.29, 8.05], "La20": [3.09, 0.0, 4.68], "La21": [10.42, 10.08, 7.62], "La22": [5.29, 2.91, 4.64], "La23": [7.67, 7.21, 9.2], "La24": [2.41, 2.78, 2.23], "La25": [2.46, 9.59, 0.31], "La26": [1.73, 9.49, 4.25], "La27": [8.2, 12.56, 1.99], "La28": [4.46, 2.84, 10.71], "La29": [0.79, 7.15, 7.1], "La30": [11.17, 6.83, 11.3], "La31": [8.42, 7.64, 5.76], "La32": [1.03, 3.37, 10.28], "La33": [7.15, 10.84, 9.11], "La34": [8.69, 2.94, 4.54], "La35": [11.38, 5.59, 4.7], "La36": [5.13, 8.79, 6.54], "La37": [3.19, 6.36, 9.71], "La38": [1.31, 6.09, 0.81], "La39": [11.7, 11.97, 2.15], "La40": [7.97, 1.79, 7.76], "La41": [2.54, 10.24, 7.99], "La42": [5.28, 9.07, 2.79], "O43": [1.47, 4.91, 2.9], "O44": [10.33, 1.34, 3.71], "O45": [7.55, 0.8, 4.77], "O46": [3.27, 7.17, 1.8], "O47": [4.41, 1.22, 3.04], "O48": [1.11, 7.24, 4.57], "O49": [9.79, 9.48, 5.41], "O50": [9.73, 9.42, 0.28], "O51": [0.74, 4.85, 6.16], "O52": [6.69, 0.79, 0.65], "O53": [1.86, 7.25, 11.5], "O54": [3.02, 7.94, 7.86], "O55": [6.02, 2.31, 9.01], "O56": [9.95, 2.95, 6.5], "O57": [3.56, 10.74, 2.41], "O58": [0.97, 1.09, 1.41], "O59": [6.95, 3.37, 6.25], "O60": [11.13, 8.57, 9.47], "O61": [6.77, 7.31, 1.73], "O62": [8.06, 9.31, 7.71], "O63": [3.36, 11.28, 6.01], "O64": [6.32, 3.8, 12.03], "O65": [1.75, 2.03, 4.67], "O66": [10.68, 6.77, 1.2], "O67": [4.11, 1.57, 6.24], "O68": [8.5, 3.43, 0.53], "O69": [10.13, 4.22, 3.13], "O70": [8.18, 4.81, 8.68], "O71": [12.67, 11.51, 9.62], "O72": [6.72, 9.39, 4.86], "O73": [3.74, 2.07, 0.28], "O74": [3.93, 10.87, 11.56], "O75": [0.88, 9.51, 6.49], "O76": [3.46, 4.86, 11.63], "O77": [0.66, 9.4, 2.09], "O78": [10.22, 12.44, 6.68], "O79": [3.91, 8.33, 4.59], "O80": [7.13, 3.88, 3.13], "O81": [4.99, 10.53, 8.24], "O82": [4.28, 4.15, 2.76], "O83": [9.38, 6.87, 3.82], "O84": [7.45, 9.13, 10.51], "O85": [1.0, 11.84, 3.81], "O86": [10.2, 6.61, 6.96], "O87": [9.74, 0.25, 0.97], "O88": [6.65, 10.83, 1.75], "O89": [8.63, 6.46, 11.32], "O90": [9.62, 11.54, 9.63], "O91": [4.85, 8.98, 0.29], "O92": [0.86, 3.81, 0.19], "O93": [3.5, 4.12, 8.79], "O94": [6.42, 6.92, 7.04], "O95": [0.72, 11.12, -0.45], "O96": [9.54, 11.03, 2.99], "O97": [9.22, 2.01, 9.71], "O98": [11.63, 1.48, 11.48], "O99": [3.16, 1.04, 9.76], "O100": [0.98, 5.73, 9.03], "O101": [10.74, 4.51, 10.67], "O102": [6.94, -0.33, 7.74], "O103": [5.66, 6.17, 9.94], "O104": [4.16, 4.63, 5.79], "O105": [12.28, 2.61, 8.56]}}, "gap_in_hse06_ev": 4.62, "gap_in_r2scan_ev": 3.64, "levels": [{"charges": "+2/+1", "above_valence_edge_in_hse06_ev": 1.66, "below_conduction_edge_in_hse06_ev": 2.96, "above_valence_edge_in_r2scan_ev": 0.76}, {"charges": "+1/0", "above_valence_edge_in_hse06_ev": 0.87, "below_conduction_edge_in_hse06_ev": 3.76, "above_valence_edge_in_r2scan_ev": 0.2}, {"charges": "+2/0", "above_valence_edge_in_hse06_ev": 1.26, "below_conduction_edge_in_hse06_ev": 3.36, "above_valence_edge_in_r2scan_ev": 0.48}], "vertical_levels": [{"from_charge": "+1", "to_charge": "0", "above_valence_edge_in_hse06_ev": 2.47, "below_conduction_edge_in_hse06_ev": 2.16}], "u_by_charge_in_hse06_ev": {"+1": -0.79}, "states_in_hse06": [{"charge": "+2", "unpaired_electrons": 0, "carriers": "bound", "lowest_of_the_charges_tried_at_fermi_levels": "below 1.26 eV", "correction_included_in_hse06_ev": 0.2, "new_bonds_between_anions": ["O94–O103 at 1.46 Å"], "trapped_pairs": [{"what": "two holes, in a new bond", "mainly_on": [{"atom": "O94", "bonds": "O at 1.46, La at 2.47, La at 2.52, La at 2.53, La at 2.69 Å"}, {"atom": "O103", "bonds": "O at 1.46, La at 2.52, La at 2.55, La at 2.58 Å"}]}], "other_minima": [{"uncorrected_energy_over_this_in_hse06_ev": 0.08, "unpaired_electrons": 0}], "unpaired_electrons_tried_in_either_method": [0], "starts": {"HSE06": 2, "r²SCAN": 17}, "largest_force_ev_per_angstrom": 0.017, "relaxed_positions_of_atoms_that_moved_over_0.15_angstrom": {"La1": [4.76, 6.33, 0.73], "La2": [3.1, 6.1, 4.08], "La11": [7.19, 8.89, 0.0], "La13": [5.87, 4.49, 7.75], "La23": [8.39, 7.28, 8.99], "La27": [8.2, 12.33, 1.85], "La31": [8.47, 7.77, 5.62], "La34": [8.64, 2.76, 4.49], "O45": [7.54, 0.62, 4.57], "O46": [3.06, 7.27, 2.02], "O47": [4.35, 1.36, 3.05], "O59": [6.95, 3.21, 6.2], "O60": [10.85, 8.44, 9.42], "O63": [3.31, 11.44, 6.05], "O82": [4.27, 4.39, 2.54], "O84": [7.53, 8.98, 10.34], "O86": [10.06, 6.62, 7.07], "O88": [6.55, 10.71, 1.57], "O91": [4.75, 8.54, 0.12], "O93": [3.67, 4.21, 8.83], "O94": [6.62, 6.79, 7.02], "O103": [5.93, 6.98, 8.29]}}, {"charge": "+1", "unpaired_electrons": 1, "carriers": "bound", "correction_included_in_hse06_ev": 0.06, "atoms_with_most_spin": [{"atom": "O91", "spin": 0.68, "bonds": "La at 2.40, La at 2.45, La at 2.59, La at 2.80 Å"}, {"atom": "O46", "spin": 0.32, "bonds": "La at 2.44, La at 2.63, La at 2.66, La at 2.74, La at 2.84 Å"}], "other_minima": [{"uncorrected_energy_over_this_in_hse06_ev": 0.11, "unpaired_electrons": 1}, {"uncorrected_energy_over_this_in_hse06_ev": 0.17, "unpaired_electrons": 1}], "unpaired_electrons_tried_in_either_method": [1], "starts": {"HSE06": 6, "r²SCAN": 12}, "largest_force_ev_per_angstrom": 0.012, "relaxed_positions_of_atoms_that_moved_over_0.15_angstrom": {"La1": [4.98, 6.52, -0.02], "O46": [3.45, 7.39, 1.68], "O84": [7.26, 9.05, 10.56], "O91": [4.67, 8.88, 0.3]}}, {"charge": "0", "unpaired_electrons": 0, "lowest_of_the_charges_tried_at_fermi_levels": "above 1.26 eV", "unpaired_electrons_tried_in_either_method": [0], "starts": {"HSE06": 2, "r²SCAN": 4}, "largest_force_ev_per_angstrom": 0.031}]}